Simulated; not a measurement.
{"formula": "Mg3Ag13", "space_group": "P4mm", "property": "optical response and colour of a metal", "method": {"name": "r²SCAN", "program": "dft", "known_error": "In our tests on 21 metals, its reflectance near 633 nm missed the measured one by 4 percentage points in the median, but by 19 to 28 in copper, TiN and AuAl₂, and in an earlier test by 38 in VN."}, "notes": ["The spectrum is that of independent particles, without local fields or spin–orbit coupling. The free electrons' damping isn't calculated, but taken as 0.1 eV. The transitions between bands are smeared by 0.1 eV, and their lifetimes, which would smooth peaks and dips, are left out.", "A reflectance is a flat surface's at normal incidence, and the colour is that of its mirror reflection in daylight. They and ε are means over polarisations. The film is free-standing and has that mean ε, and the sunlight is AM1.5G. The sphere is far smaller than the wavelength, and a value for a range is a mean over photon energy.", "r²SCAN puts the filled d bands of Ag too high, so any transitions from them begin too low, in a true metal by some tenths of an eV.", "The lowest plasmon is taken as the first energy at which ε₁ rises through zero with an ε₂ under 2, or under 5 if that zero is sharp. The strongest peak of energy loss can lie far higher."], "structure": {"cell": {"a": 4.112, "c": 16.453}, "sites": [["Mg", "1a", 0, 0, 0], ["Mg", "1a", 0, 0, 0.2521], ["Mg", "1b", 0.5, 0.5, 0.5004], ["Ag", "1a", 0, 0, 0.5013], ["Ag", "1a", 0, 0, 0.7499], ["Ag", "1b", 0.5, 0.5, 0.0014], ["Ag", "1b", 0.5, 0.5, 0.2493], ["Ag", "1b", 0.5, 0.5, 0.752], ["Ag", "2c", 0.5, 0, 0.1256], ["Ag", "2c", 0.5, 0, 0.3757], ["Ag", "2c", 0.5, 0, 0.6258], ["Ag", "2c", 0.5, 0, 0.876]], "relaxed_in": "r²SCAN", "starting_structure": "a guess, made by putting other elements into another crystal's structure, and relaxing or resizing it with learned potentials"}, "values": {"unscreened_plasma_energy_of_free_electrons_eV": 7.32, "least_unscreened_plasma_energy_over_polarisations_eV": 6.47, "polarisation_of_plasmon_and_onset": "across c", "lowest_plasmon_eV": 7.29, "interband_onset_eV": null, "reflectance_percent": {"450 nm": 59, "550 nm": 94, "633 nm": 95, "650 nm": 95}, "permittivity_at_633_nm": {"ε1": -18, "ε2": 2.0}, "interband_ε2": {"0.5 eV": 151, "0.75 eV": 40, "1 eV": 13, "1.25 eV": 6.0, "1.5 eV": 3.2, "2 eV": 1.3, "3 eV": 4.7, "5 eV": 3.6}, "plasmonic_quality_−ε1/ε2_at_633_nm": 8.9, "colour_CIELAB": {"L*": 97, "a*": -8, "b*": 22, "C*": 23}, "sunlight_absorbed_by_an_opaque_piece_percent": 11, "daylight_through_a_10_nm_film_percent": 57, "width_of_hyperbolic_range_eV": 0.0, "absorption_of_a_small_sphere_in_water_um2_per_um3": {"400 to 700 nm": 34, "700 to 1350 nm": 0.59}, "mean_interband_ε2_from_800_to_2500_nm": 30}, "ground_state": {"method": "r²SCAN", "program": "dft", "energy_above_hull_meV_per_atom": 0, "magnetic_order": "none"}, "notes_on_the_results": {"notes": ["The free electrons' plasma energy is 7.32 eV (7.7 across c and 6.5 along c). The plasmon is given for light polarised across c, where the crystal conducts best. With the transitions between bands, the lowest plasmon lies at 7.29 eV, where that polarisation's ε₁ rises through zero and ε₂, with the free electrons' part, is 1.8. By axis, the lowest plasmons are: 7.29 eV across c and 7.30 eV along c.", "Up to 8 eV, the mean ε₂ of the transitions between bands has a local peak of 4.8 at 3.1 eV. For light polarised across c, the ε₂ of the transitions between bands is already over 1 at 0.3 eV, the lowest energy that is looked at, so no onset is given. But it falls under 1 higher up. Counting only energies below 5 eV, it stays there longest from 2.08 eV, and that stretch ends at 2.48 eV. A clear window, in which it stays under 1 just above the plasmon, is looked for only where the plasmon lies under 5 eV.", "Between 0.5 and 5 eV, a small sphere of it in water absorbs with its most prominent peak at 2.68 eV, where its cross-section for each volume is 91 μm² per μm³ and ε is −4.5 + 2.7i. By 5 eV that cross-section has risen further, to 111. The sphere's plasmon needs ε₁ near −3.5 and a small ε₂."]}, "run_times": {"this_property": ["r²SCAN single point with independent-particle optics (16 atoms, 256 k-points, 128-point k-mesh for the optics, 227 bands, k·p interpolation between the k-points): 7.3 min on 4 vCPUs (Intel Xeon)."]}}